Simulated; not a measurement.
{"formula": "In2S3", "space_group": "I4_1/amd", "property": "point defect", "of": {"defect": "S vacancy", "site": ["S", "16h", 0, 0.0066, 0.7493]}, "method": {"name": "DD-RSH-CAM supercell at one k-point, with the atoms held where r²SCAN left them after a search in PBEsol, and corrected for its size", "program": "VASP 6.6.1, with our DFT code for the band gap and the permittivities, and pydefect 0.10.1 for the correction", "known_error": "Seven anion vacancies' levels were 0.2 eV from measured ones on average."}, "notes": ["VASP then ran DD-RSH-CAM on four of the defect's structures and on the perfect cell, with the atoms held. Those are the states that were stable in r²SCAN or might become so, and the hybrid hasn't tested any other charge. The valence-band top is the perfect cell's highest level, moved by r²SCAN's step from its k-point to the true top, and the gap of 2.3 eV is DD-RSH-CAM's by our DFT code. DD-RSH-CAM's share of exact exchange falls from 100% at short range to 16% at long range, which is the inverse of the crystal's electronic permittivity, and is half way between at 0.4 Å.", "Only the nearest neighbours are listed, so longer bonds may be left out.", "The remaining notes are on the crystal's structure and ground state.", "The gap in r²SCAN is typically 20 to 30% too narrow, by our tests."], "caution": "Some of these results are doubtful; see the notes after them.", "structure": {"origin_choice": 2, "cell": {"a": 7.678, "c": 32.653}, "sites": [["In", "8c", 0, 0, 0], ["In", "8e", 0, 0.25, 0.2045], ["In", "16h", 0, 0.018, 0.6679], ["S", "16h", 0, 0.0066, 0.7493], ["S", "16h", 0, 0.0118, 0.0778], ["S", "16h", 0, 0.0217, 0.4129]], "relaxed_in": "r²SCAN", "starting_structure": "a measured one from the Crystallography Open Database"}, "values": {"host_band_gap_eV": 2.25, "stable_charges": [2, 0], "further_charges_may_be_stable": true, "transition_levels": [{"charges": "+2/0", "above_valence_band_eV": 1.82, "below_conduction_band_eV": 0.43}]}, "ground_state": {"method": "r²SCAN", "program": "our DFT code", "energy_above_hull_meV_per_atom": 0, "magnetic_order": "none"}, "notes_on_the_results": {"notes": ["Charges from +2 to 0 were calculated, in a supercell of 80 atoms whose images lie 10.9 Å apart. There, at one mean-value k-point, away from Γ, VASP relaxed ten defect structures with PBEsol, and then, with r²SCAN, the best at each charge that the defect held. A relaxation stops, often at its first step in the second functional, once it is predicted to gain under 4 meV more in the first or 8 meV in the second, and that gain is counted. One that runs out of steps may have up to 50 meV left. The size correction (after Kumagai and Oba) uses a static permittivity of 12.2 to 12.8 by axis. Of three sites it is on the one that is lowest at a charge of +2, by 0.14 and 0.85 eV in PBEsol. Its other charges were started only there, and on another site its levels may differ.", "As the Fermi level rises through the gap, the defect's charge goes from +2 to 0. (+2/0) lies 1.82 eV above the valence-band top and 0.43 eV below the conduction-band bottom. It takes more than one electron at once (negative U), and there the charge +1 lies 0.13 eV higher. No negative state was found to be stable in the gap.", "Counting from the valence-band top, the study from r²SCAN's energies, in HSE06's gap of 1.9 eV, has (+2/+1) at 1.46 eV; (+1/0) at 1.56 eV. That puts (+2/+1) 0.41 eV and (+1/0) 0.30 eV below HSE06's conduction-band bottom. That study's energy at a charge of +1 isn't plain r²SCAN's, whose self-interaction tends to spread a carrier. The trapped electron's energy is taken from its orbital, as calculated in the same structure without that carrier. Not all of that study's levels are settled.", "At a charge of +2, one In atom nearby moves 2.3 Å away from the site, and then has 6 S at 2.63 to 2.74 Å. At a charge of 0, its 4 nearest In (at first 2.48 to 2.68 Å away) move by up to 0.2 Å outwards and 0.8 Å inwards.", "With self-interaction taken out, the study in r²SCAN traps an electron 0.41 eV from the conduction-band bottom, at a charge of +1. Methods can differ by half an eV or more on such a carrier, even on one structure.", "No run was made at a negative charge, since the search stops where PBEsol shows no level of the defect's own for more electrons, so such a state isn't ruled out.", "The study in r²SCAN has these doubts, which the hybrid hasn't tested. With the Fermi level at the valence-band top, In on S's site and a distant vacancy of In together cost 0.9 eV less, so there this vacancy may turn into such a pair."]}, "run_times": {"this_property": ["Our DFT code, r²SCAN DFPT permittivity and Born charges with their ground state (40 atoms, 25 k-points, further k-points of its own for the field's response): 1.7 min on 16 vCPUs (AMD EPYC).", "Our DFT code, RPA@r²SCAN dielectric matrix at one q-point with its ground state (40 atoms, 1 k-point, 4,015 empty bands, 100 eV screening cutoff): 2.7 min on 16 vCPUs (AMD EPYC).", "Our DFT code, DD-RSH-CAM single point (40 atoms, 9 k-points): 97 s on 32 vCPUs (Intel Xeon).", "Our DFT code, DD-RSH-CAM's screened stand-in single point with band energies (40 atoms, 9 k-points, bands at 1 k-point): 1.9 min on 32 vCPUs (AMD EPYC).", "Our DFT code, r²SCAN single point (40 atoms, 9 k-points): 25 s on 4 vCPUs (Intel Xeon Platinum 8259CL).", "Our DFT code, HSE06 single point with band energies (40 atoms, 9 k-points, bands at 1 k-point): 75 s on 32 vCPUs (AMD EPYC).", "Our DFT code, r²SCAN single point with band energies (40 atoms, 25 k-points, bands at 4 k-points): 55 s on 4 vCPUs (Intel Xeon Platinum 8259CL).", "Our DFT code, r²SCAN DFPT Γ-point phonons, permittivity and Born charges with their ground state (40 atoms, 25 k-points, further k-points of its own for the field's response): 10 s on one H100 GPU.", "pydefect, finite-size charge corrections, 15 runs: 2 to 4 s each on 4 vCPUs, summing to 40 s.", "Its runs, timed or not, include those on the perfect crystal, and the semilocal search for the defect's structures."]}}